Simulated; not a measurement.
{"formula": "IrSbSe4", "space_group": "C2/m", "property": "electric field gradients and quadrupole couplings", "method": {"name": "r²SCAN+rVV10", "program": "dft", "known_error": "These runs use's own PAW data, which differ from the ground state's."}, "notes": ["The gradients are for atoms at rest. Vzz is the tensor's principal value of largest size. A coupling is the size of eQVzz/h, for the isotope's tabulated quadrupole moment Q (Stone, IAEA, INDC(NDS)-0833, 2021). A site's number counts its element's sites in the structure's order.", "Spin–orbit coupling is left out, which can move the gradients at and beside Ir and Sb. In our tests it moved some heavy elements' by next to nothing, and Bi's in Bi₂Se₃ by over half.", "The remaining notes are on the crystal's structure and ground state.", "Without spin–orbit coupling, a narrow gap in r²SCAN+rVV10 of a compound of Sb, Te, Hg or Tl can be too wide as well as too narrow."], "values": {"sites": {"Ir": {"Vzz_1e21_V_per_m2": 6.51, "asymmetry": 0.55, "Vzz_axis": "at 17° to its shortest bond (to Se)", "isotope": "191Ir", "quadrupole_coupling_size_MHz": 128, "highest_NQR_line_MHz": 67.4}, "Sb": {"Vzz_1e21_V_per_m2": -10.1, "asymmetry": 0.55, "isotope": "121Sb", "quadrupole_coupling_size_MHz": 133, "highest_NQR_line_MHz": 37.8}, "Se1": {"Vzz_1e21_V_per_m2": -11.5, "asymmetry": 0.25}, "Se2": {"Vzz_1e21_V_per_m2": 20.0, "asymmetry": 0.8}}}, "structure": {"cell": {"a": 13.192, "b": 3.764, "c": 6.516, "beta": 117.69}, "sites": [["Ir", "2a", 0, 0, 0], ["Sb", "2d", 0, 0.5, 0.5], ["Se", "4i", 0.1271, 0, 0.8128], ["Se", "4i", 0.3846, 0, 0.742]], "relaxed_in": "r²SCAN+rVV10", "starting_structure": "a calculated one from the Alexandria database"}, "ground_state": {"method": "r²SCAN+rVV10", "program": "dft", "energy_above_hull_meV_per_atom": 0, "magnetic_order": "none"}, "notes_on_the_results": {"notes": ["By Löwdin's projections in the DFT code, Ir's d orbitals hold 7.87 electrons, and dxy + dx²−y² − (dxz + dyz)/2 − dz² is +0.07, with z along the axis of Vzz. These counts move charge from anions to cations, so they compare only between sites with like neighbours, and to about 0.03 electron. A positive imbalance makes Vzz more positive, but uneven p orbitals, which aren't counted, often outweigh it.", "The gradient at Ir is less sure than the known error says."]}, "run_times": {"this_property": ["r²SCAN+rVV10 single point with electric field gradients (6 atoms, 288 k-points): 20 s on 4 vCPUs (Intel Xeon).", "r²SCAN+rVV10 single point (6 atoms, 288 k-points): 26 s on 4 vCPUs (AMD EPYC).", "Together these used 3.1 vCPU-minutes."]}}